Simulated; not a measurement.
{"subject": "Diffusion of one Ge adatom on bare β-Si₃N₄(0001)", "series": ["Adatoms on bare β-Si₃N₄(0001), in which the adatom changes", "Ge adatoms on bare faces of compounds and semiconductors, in which the substrate changes"], "substrate": "The cell has H₁₈N₆₀Si₄₅ and one adatom, in 13.16 × 13.16 Å at 120°, and is 22.8 Å high. The slab was cut from the bulk crystal, with five atomic planes. Its lowest layers are held at the bulk's places, and their cut bonds are capped with H. Its top was annealed with the learned potential PET-MAD-S 1.6, and r²SCAN+rVV10 then chose among several forms. Its lattice constants are r²SCAN+rVV10's. This is the cleaved face, whose threefold Si and twofold N atoms have states in the gap. The crystal's own narrow channels run straight through the slab, to its held back. So a structure in which the slab's atoms have moved far can count some of that gain as binding. The clean slab was relaxed in each semilocal method, also from one random shake, which found nothing lower by over 0.02 eV.", "method": {"r²SCAN+rVV10": "Plane-wave PAW in the DFT code, with a cutoff of 510 eV (the middle of a smooth one), 2 × 2 k-points centred on Γ, Gaussian smearing of 0.01 eV extrapolated to zero, and a dipole correction. Spin is collinear, with a free moment. Each site and saddle is converged to 0.03 eV/Å on DFT's own forces, and each saddle's DFT curvature along its path is negative or nearly zero, unless a doubt says otherwise. Forces had an SCF tolerance of 1e-6 eV an atom, which is looser than the default. Each energy had the default, and the program's search for lower electronic states.", "rev-vdW-DF2": "Converged in the same way in the same cell, with a cutoff of 510 eV. r²SCAN+rVV10's points didn't give its barriers, so it had a search of its own, from those paths.", "PBEsol": "Converged in the same way in the same cell, with a cutoff of 510 eV. r²SCAN+rVV10's points didn't give its barriers, so it had a search of its own, from those paths.", "HSE06+D3(BJ)": "Single points on r²SCAN+rVV10's structures, at 510 eV, with the search for lower electronic states. D3 has its published weights, under which its coefficients can jump along a path, so the barriers are HSE06's without it. Only each route's highest saddle was repeated.", "search": "The learned potential PET-MAD-S v1.6.0, corrected to this case's 189 r²SCAN+rVV10 points, proposed the structures. From 17 unlike places it found 7 sites and traced 20 paths between sites. Exchange with the surface's atoms isn't covered. Every energy here is DFT's, but which sites a saddle joins, and the stability of each point in other directions, rest on that corrected potential. One more round let routes stop at minima beneath the surface that lie above the lowest site, and gave no clearly lower route on the corrected potential.", "left_out": "The energies have no zero-point or thermal part, and no spin–orbit coupling. The cell is neutral, and the surface has no defects but those named."}, "known_errors": ["Against 87 measured barriers on flat faces, mostly of metals, r²SCAN+rVV10's median error is 26% (0.08 eV), more often too high than too low, which misses our mark of 20%. Between cases that share an adatom or a substrate and differ by over 0.1 eV, it has the right order in 169 of 186 pairs, with a mean error of 47% of the mean difference. The measurements have errors too, and those of different laboratories sometimes differ severalfold. Only 9 of them aren't on metals (Ge(001), Si(001), TiO2(110), graphene), and there the median error is 31% (0.09 eV), or 26% in PBEsol.", "Against 26 measured adsorption energies of metal atoms, nearly all on metals, r²SCAN+rVV10's median error is 26% (0.53 eV; always guessing the measured median gives 15%), and it binds too strongly in 21. That misses our mark of 10%.", "A harder search from other starts, begun on another potential, was made for 19 random cases of this sort (4 slower ones, on the less symmetric faces above all, had not ended, and may do worse). It changed 1 of 18 barriers by over 0.03 eV (+0.12 eV), and 3 more had a value in only one of the searches. Rearranged structures are only met by chance, and it met one over 0.1 eV below the usual search's lowest in 4 of those cases. In one its lowest site was 0.1 eV (3%) lower.", "Thicker or wider slabs of this sort weren't tried with an adatom."], "meanings": "An adsorption energy is from the clean slab and the free atom, and is negative where the atom binds. A barrier for hopping is the highest saddle on the lowest route that was found from the adatom's lowest site to a copy of it, less that site's energy. A structure counts as rearranged, and not as a site, if an atom of the slab has left its place, or if the adatom lies over 2 Å below where it would touch the slab from above (by covalent radii).", "doubts": ["Some of these results are doubtful; see the notes after them."], "energies_eV": {"barrier for hopping, in the easiest direction": {"rev-vdW-DF2": 1.034, "PBEsol": 1.224}, "adsorption energy": {"r²SCAN+rVV10": -4.138, "rev-vdW-DF2": -4.134, "PBEsol": -4.457, "HSE06+D3(BJ)": -4.114}, "adsorption energy in the rearranged structure": {"r²SCAN+rVV10": -4.315}}, "not_found": ["r²SCAN+rVV10 has no barrier for hopping in the easiest direction, as it didn't converge on a saddle at the top of the path."], "agreement_between_methods": ["The barrier for hopping spans 0.190 eV among these 2 methods, or 17% of their mean size.", "The adsorption energy spans 0.343 eV among these 4 methods, or 8% of their mean size.", "They agree on the sign of each energy that more than one of them gives."], "sites_and_saddles_in_r²SCAN+rVV10": {"lowest site": {"nearest_neighbours_A": "1 N at 1.88, 1 Si at 2.54, 1 Si at 2.61", "height_over_the_clean_slab's_outermost_atom_A": 1.0, "most_displaced_atom_of_the_slab": "Si, by 0.30 Å", "adatom's_Bader_charge_e": 0.56, "adatom's_Hirshfeld_moment_muB": 0.0, "highest_filled_and_lowest_empty_level_at_the_sampled_k_points_from_the_vacuum_eV": {"r²SCAN+rVV10": [-5.93, -4.41], "HSE06+D3(BJ)": [-6.27, -4.18]}, "atoms_around_the_adatom_A": "Ge 0.00 0.00 0.00; N 0.23 1.28 -1.36; Si 1.90 1.09 -1.28; Si -2.03 -1.01 -1.28; N -1.36 -2.50 -1.24; Si -0.75 1.34 -2.76; N -1.74 -0.08 -2.72; N 2.66 -2.11 -1.23; N 2.48 0.29 -2.69; N 2.66 2.66 -0.99; N -3.81 -1.09 -0.99"}, "other site 1": {"energy_over_the_lowest_site_eV": 0.175, "nearest_neighbours_A": "1 N at 2.31, 1 N at 2.35, 1 Si at 2.49", "height_over_the_clean_slab's_outermost_atom_A": 1.06, "most_displaced_atom_of_the_slab": "Si, by 0.41 Å", "adatom's_Bader_charge_e": 0.65, "adatom's_Hirshfeld_moment_muB": 0.0, "highest_filled_and_lowest_empty_level_at_the_sampled_k_points_from_the_vacuum_eV": {"r²SCAN+rVV10": [-5.38, -3.49]}, "atoms_around_the_adatom_A": "Ge 0.00 0.00 0.00; N -0.89 -1.70 -1.29; N 1.32 1.47 -1.27; Si -1.74 1.28 -1.24; Si -0.48 -0.95 -2.79; N -1.14 0.62 -2.81; N 1.25 -0.82 -2.74; N -0.99 3.00 -1.05; Si 0.62 2.95 -1.52; Si 1.93 0.75 -2.71; Si -1.71 -3.08 -1.51; N -3.37 1.48 -1.28; N 3.21 -2.21 -1.29; Si 2.28 -2.21 -2.69"}, "other site 2": {"energy_over_the_lowest_site_eV": 0.706, "nearest_neighbours_A": "1 N at 1.93, 1 N at 2.65, 1 N at 2.66, 1 Si at 2.77", "height_over_the_clean_slab's_outermost_atom_A": 0.8, "most_displaced_atom_of_the_slab": "Si, by 0.39 Å", "adatom's_Bader_charge_e": 0.87, "adatom's_Hirshfeld_moment_muB": 0.41, "cell's_moment_muB": 2.0, "highest_filled_and_lowest_empty_level_at_the_sampled_k_points_from_the_vacuum_eV": {"r²SCAN+rVV10": [-5.22, -4.31]}, "atoms_around_the_adatom_A": "Ge 0.00 0.00 0.00; N -1.62 0.09 -1.04; N 2.42 -0.26 -1.05; N 0.49 1.12 -2.36; Si 0.03 -2.53 -1.12; Si -1.24 0.94 -2.48; Si 1.53 -0.29 -2.50; N 0.45 -1.62 -2.56; Si -2.77 -1.22 -0.97; N -1.70 -2.65 -0.85; N 0.72 3.53 -1.01; Si 1.19 2.74 -2.41; N -1.89 2.56 -2.51; N 0.77 -3.98 -1.03"}, "rearranged structure": {"energy_over_the_lowest_site_eV": -0.178, "nearest_neighbours_A": "1 N at 2.14, 1 Si at 2.45, 1 N at 2.53, 1 Si at 2.91", "height_over_the_clean_slab's_outermost_atom_A": 1.02, "most_displaced_atom_of_the_slab": "Si, by 1.70 Å, with its neighbours 1 N at 1.67, 1 N at 1.68, 1 N at 1.72 Å", "adatom's_Bader_charge_e": 0.77, "adatom's_Hirshfeld_moment_muB": 0.0, "highest_filled_and_lowest_empty_level_at_the_sampled_k_points_from_the_vacuum_eV": {"r²SCAN+rVV10": [-5.76, -3.41]}, "atoms_around_the_adatom_A": "Ge 0.00 0.00 0.00; N 1.69 -0.12 -1.31; Si -0.48 -2.07 -1.22; N -2.18 0.30 -1.25; Si 0.83 0.02 -2.79; N -0.17 1.42 -2.68; N -0.21 -1.37 -2.81; Si -1.89 1.26 -2.66; N -2.26 -2.48 -1.06; Si -3.09 -1.03 -1.50; Si 3.32 -0.47 -1.43; N 0.52 -3.53 -1.32; Si 0.58 3.00 -2.66; N 0.37 3.84 -1.26"}}, "in_the_other_searches": {"rev-vdW-DF2": {"lowest site": {"nearest_neighbours_A": "1 N at 2.19, 1 N at 2.20, 1 Si at 2.46, 1 Si at 2.68", "size_of_the_adatom's_moment_muB": 0.0}, "saddle of the easiest hop": {"nearest_neighbours_A": "1 N at 2.02, 1 N at 2.33, 1 Si at 2.75", "size_of_the_adatom's_moment_muB": 0.03}}, "PBEsol": {"lowest site": {"nearest_neighbours_A": "1 N at 2.16, 1 N at 2.17, 1 Si at 2.45, 1 Si at 2.65", "size_of_the_adatom's_moment_muB": 0.0}, "saddle of the easiest hop": {"nearest_neighbours_A": "1 N at 2.00, 1 N at 2.28, 1 Si at 2.71", "size_of_the_adatom's_moment_muB": 0.03}}}, "clean_surface": {"band_edges_on_a_Γ_centred_3x3_mesh_from_the_vacuum_eV": {"r²SCAN+rVV10": [-6.19, -3.34], "HSE06+D3(BJ)": [-6.75, -3.02]}, "the_same_at_the_k_points_of_the_adatom's_runs,_which_can_miss_the_edges": {"r²SCAN+rVV10": [-6.19, -3.35], "HSE06+D3(BJ)": [-6.75, -3.03]}}, "free_atom": {"moment_muB": {"r²SCAN+rVV10": 2.0, "rev-vdW-DF2": 2.0, "PBEsol": 2.0, "HSE06+D3(BJ)": 2.0}}, "notes_on_the_results": {"doubts": ["The search in rev-vdW-DF2 ended with a site or path that DFT hadn't converged and that might change a barrier.", "In rev-vdW-DF2 the routes are those of an earlier round of the search. The last round's corrected potential lost one of them, or put its site or top at a point that DFT hadn't converged, within 0.1 eV.", "rev-vdW-DF2 converged on a lower minimum than the one given, which the search's last paths don't include, so it may have missed a lower site.", "The search met a structure in which the atom has gone beneath the surface, or displaced or reacted with its atoms, and which is 0.18 eV lower in r²SCAN+rVV10, 0.32 eV lower in rev-vdW-DF2 and 0.24 eV lower in PBEsol. So any barriers are those of a metastable adatom, and the barrier to that structure, which wasn't calculated, may be lower.", "In r²SCAN+rVV10, rev-vdW-DF2 and PBEsol a path between sites that is lower than the hop leads down into a rearranged structure, on the corrected potential. It wasn't counted as a hop, so the atom may well sink or react before it hops, and no rates are given."]}, "run_times": ["r²SCAN+rVV10 relaxation of a clean slab (123 atoms): 97 s on 16 vCPUs (AMD EPYC).", "search for sites and paths on the learned potential PET-MAD-S v1.6.0 (124 atoms): 2,493 s on 16 vCPUs (Intel Xeon).", "r²SCAN+rVV10 single points that steer the search in the DFT code, 16 runs (124 atoms): 79 to 870 s each on 16 vCPUs (AMD EPYC, AMD EPYC 9755, Intel Xeon).", "search for sites and paths on the learned potential PET-MAD-S v1.6.0, corrected to the DFT points so far, 18 runs (124 atoms): 2,536 to 18,154 s each on 16 vCPUs (AMD EPYC, Intel Xeon).", "r²SCAN+rVV10 points that settle a minimum, and its search for lower states, in the DFT code, 3 runs (124 atoms): 475 to 983 s each on 16 vCPUs (AMD EPYC, Intel Xeon).", "r²SCAN+rVV10 points that settle a saddle, and its search for lower states, in the DFT code, 6 runs (124 atoms): 351 to 7,995 s each on 16 vCPUs (AMD EPYC, Intel Xeon).", "r²SCAN+rVV10 single points that steer the search in the DFT code, 6 runs (124 atoms): 17 to 29 s each on one H100.", "r²SCAN+rVV10 points that settle a saddle, and its search for lower states, in the DFT code, 7 runs (124 atoms): 76 to 254 s each on one H100.", "r²SCAN+rVV10 points that settle a minimum, and its search for lower states, in the DFT code, 3 runs (124 atoms): 34 to 90 s each on one H100.", "r²SCAN+rVV10 single point of a clean slab, with the search for lower states, in the DFT code (123 atoms): 93 s on 16 vCPUs (AMD EPYC).", "r²SCAN+rVV10 states of a free atom in the DFT code (1 atoms): 141 s on 8 vCPUs (AMD EPYC).", "r²SCAN+rVV10 single point of a clean slab, for its band edges, in the DFT code (123 atoms): 9 s on one H200.", "rev-vdW-DF2 relaxation of a clean slab, 2 runs (123 atoms): 43 to 146 s each on 16 vCPUs (AMD EPYC).", "rev-vdW-DF2 single point of a clean slab, with the search for lower states, in the DFT code (123 atoms): 86 s on 16 vCPUs (AMD EPYC).", "rev-vdW-DF2 states of a free atom in the DFT code (1 atoms): 90 s on 8 vCPUs (AMD EPYC).", "rev-vdW-DF2 points that settle a minimum, and its search for lower states, in the DFT code, 4 runs (124 atoms): 39 to 62 s each on one H100.", "rev-vdW-DF2 single points that steer the search in the DFT code, 15 runs (124 atoms): 15 to 26 s each on one H100.", "rev-vdW-DF2 points that settle a saddle, and its search for lower states, in the DFT code, 9 runs (124 atoms): 41 to 129 s each on one H100.", "search for sites and paths on the learned potential PET-OMat-S v1.0.0, corrected to the DFT points so far, 8 runs (124 atoms): 1,385 to 3,994 s each on 16 vCPUs (AMD EPYC, Intel Xeon).", "PBEsol relaxation of a clean slab, 2 runs (123 atoms): 29 to 96 s each on 16 vCPUs (AMD EPYC).", "PBEsol single point of a clean slab, with the search for lower states, in the DFT code (123 atoms): 79 s on 16 vCPUs (AMD EPYC).", "PBEsol states of a free atom in the DFT code (1 atoms): 46 s on 8 vCPUs (AMD EPYC).", "PBEsol points that settle a minimum, and its search for lower states, in the DFT code, 3 runs (124 atoms): 30 to 55 s each on one H100.", "PBEsol single points that steer the search in the DFT code, 13 runs (124 atoms): 15 to 27 s each on one H100.", "PBEsol points that settle a saddle, and its search for lower states, in the DFT code, 2 runs (124 atoms): 80 to 119 s each on one H100.", "HSE06+D3(BJ) single point of a clean slab, with the search for lower states, in the DFT code (123 atoms): 34 s on one H100.", "HSE06+D3(BJ) states of a free atom in the DFT code (1 atoms): 131 s on 8 vCPUs (Intel Xeon).", "HSE06+D3(BJ) single point of a clean slab, for its band edges, in the DFT code (123 atoms): 9 s on one H100.", "HSE06+D3(BJ) single points, with the search for lower states, in the DFT code (124 atoms): 39 s on one H100."]}